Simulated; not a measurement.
{"formula": "Tl2HgNpBr8", "space_group": "P2/m", "property": "orbital make-up of the electronic states", "method": {"name": "r²SCAN+U (U = 1 eV on Np), with Löwdin's projections of the states", "program": "dft", "known_error": "We haven't tested it with a U on an f shell, and without a U another choice of orbitals often changes a share by 10 to 60% of itself, and typically moves a centre by 0.1 eV, or by 0.3 for an early metal's d and 0.7 for a metal's p."}, "notes": ["The DFT code projects the states on free atoms' orbitals, made orthogonal by Löwdin's method, and our own script averages over energy, so counts and shares are approximate.", "A shell's centre is the mean energy of the middle 80% of its filled states, over all its element's atoms, and its marks are the means around their 10% and 90% points. Its count includes its share of the bonds, so a formally empty shell has one too.", "Energies are from the valence-band top, and states are counted down to −12 eV, or −17 for Tl 6s, Tl 6p, Hg 5d, Np 6d and Br 4p. A shell may have gaps between its marks, so its centre is a mean and needn't be a level. Weight in a distant band can pull a mark far out, and the centre too.", "The U lowers the filled states of the shell that it acts on and raises the empty ones, so these figures depend on its size.", "In reality the 5f states of Np are much changed by spin–orbit coupling and by correlation, which are left out, so their figures are only a rough guide.", "The shares of the highest filled and the lowest empty state are means over any states that are degenerate with them. Those within 0.3 eV can differ, since a flatter band nearby can outweigh that state.", "The rest of the states lies in shells that aren't named, such as most elements' outer s, or in no orbital, as between the atoms. Most metals' empty p shells aren't projected on, so their neighbours' counts and shares take in part of that weight.", "The d shell of Np is wide enough to take in part of the neighbours' states, so its weight in the filled states can be too high.", "These states are calculated without spin–orbit coupling, which would split Br 4p, Hg 5d and Tl 6p.", "The remaining notes are on the crystal's structure and ground state.", "The ground state's moments on neptunium are the spins alone, without the orbital moments that spin–orbit coupling brings. The real moments on neptunium, and their order, may be quite different, or they may vanish.", "r²SCAN+U can choose the wrong magnetic order, or give one to a crystal that really has none."], "caution": "The crystal's structure or ground state is in some doubt; see the notes after the results.", "structure": {"cell": {"a": 6.965, "b": 9.418, "c": 7.095, "beta": 94.05}, "sites": [["Tl", "2i", 0, 0.2483, 0], ["Hg", "1g", 0.5, 0, 0.5], ["Np", "1h", 0.5, 0.5, 0.5], ["Br", "2m", 0.3068, 0, 0.1962], ["Br", "2n", 0.2766, 0.5, 0.1579], ["Br", "4o", 0.2688, 0.2878, 0.6332]], "relaxed_in": "r²SCAN+U (U = 1 eV on Np)", "starting_structure": "a calculated one from the Alexandria database"}, "values": {"filled_shells": {"Tl 6s": {"electrons_per_atom": 2.0, "centre_eV": -3.45, "lower_mark_eV": -4.4, "upper_mark_eV": -0.4}, "Tl 6p": {"electrons_per_atom": 0.7, "centre_eV": null, "lower_mark_eV": null, "upper_mark_eV": -1.0}, "Hg 5d": {"electrons_per_atom": 9.9, "centre_eV": -5.9, "lower_mark_eV": -6.6, "upper_mark_eV": -5.0}, "Np 6d": {"electrons_per_atom": 2.2, "centre_eV": null, "lower_mark_eV": null, "upper_mark_eV": -1.3}, "Np 5f": {"electrons_per_atom": 3.8, "centre_eV": -1.28, "lower_mark_eV": -1.9, "upper_mark_eV": -0.4}, "Br 4p": {"electrons_per_atom": 5.3, "centre_eV": -1.52, "lower_mark_eV": -3.0, "upper_mark_eV": -0.5}}, "shares_within_0.3_eV_of_the_valence_band_top_percent": {"Br 4p": 74, "Tl 6s": 16, "Np 5f": 7, "Tl 6p": 1, "Hg 5d": 1, "the rest": 1}, "shares_within_0.3_eV_of_the_conduction_band_bottom_percent": {"Np 5f": 83, "Br 4p": 14, "Tl 6p": 1, "the rest": 2}, "shares_of_the_highest_filled_state_percent": {"Br 4p": 74, "Tl 6s": 20, "Np 5f": 4, "Tl 6p": 1, "Hg 5d": 1, "the rest": 1}, "shares_of_the_lowest_empty_state_percent": {"Np 5f": 85, "Br 4p": 9, "Tl 6p": 3, "the rest": 2}, "other_spins_edge_below_the_valence_band_top_eV": 0.01, "other_spins_edge_above_the_conduction_band_bottom_eV": 0.84, "top_and_bottom_have_opposite_spins": false}, "ground_state": {"method": "r²SCAN+U", "program": "dft", "energy_above_hull_meV_per_atom": 45, "magnetic_order": "ferromagnetic", "kind_of_order_is_decided_in_this_method": false}, "notes_on_the_results": {"notes": ["Part of Tl 6p lies far down, among the s bands, which pull its lower mark down to −13.9 eV, and can pull its centre too, which comes out at −4.02 eV, so neither is given as a value.", "Part of Np 6d lies far down, among the s bands, which pull its lower mark down to −13.8 eV, and can pull its centre too, which comes out at −3.80 eV, so neither is given as a value.", "The remaining notes are on the crystal's structure and ground state.", "The magnetic order is undecided, since the lowest states are too close to rank with confidence.", "The electrons with a U may settle in several states, and this is the lowest that a search found in this cell."]}, "run_times": {"this_property": ["r²SCAN+U single point with density of states (12 atoms, 48 k-points, 384-point k-mesh for the density of states, spin-polarised): 5.0 min on 16 vCPUs (Intel Xeon)."]}}